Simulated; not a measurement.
{"formula": "Ag4AuF5", "space_group": "Immm", "property": "lattice thermal conductivity", "of": {"temperature_K": 300}, "method": {"name": "harmonic phonons by finite displacements in r²SCAN", "program": "Our DFT code for the forces and phonopy 4.13 for the interpolation, with our own scripts for the force constants and sums", "known_error": "In our tests of r²SCAN, 11 of 136 crystals with a measured structure had an imaginary mode, and in 7 crystals whose lowest mode was at 20i to 73i cm⁻¹, VASP's lay within 9 cm⁻¹ of it."}, "notes": ["Its magnetic state has less symmetry than its space group, as has any distortion that comes with it, which can split modes, and where it makes two kinds of one named point, the softer is listed.", "The electrons are smeared by 0.15 eV, which weakens any anomaly that comes from the Fermi surface.", "The k-points can move a metal's low modes far: in our tests a denser mesh raised one by half in one metal, and made a large imaginary one real in another.", "The spectrum is that of this magnetic state, and weak moments that the real metal lacks could hide an instability.", "Wavevectors q are in the reciprocal axes of the conventional cell.", "The values leave out spin–orbit coupling.", "The remaining notes are on the crystal's structure and ground state.", "Without a U, r²SCAN can turn an insulating oxide or halide with moments into a metal.", "r²SCAN can give a metal moments that are too large, or that the real one lacks, and can choose the wrong order."], "structure": {"cell": {"a": 3.292, "b": 7.385, "c": 12.842}, "sites": [["Ag", "4g", 0, 0.2199, 0], ["Ag", "4i", 0, 0, 0.2773], ["Au", "2c", 0.5, 0.5, 0], ["F", "2b", 0, 0.5, 0.5], ["F", "8l", 0, 0.2486, 0.162]], "relaxed_in": "r²SCAN", "starting_structure": "a calculated one from the Alexandria database"}, "values": {"conductivity_W_per_m_K": null}, "ground_state": {"method": "r²SCAN", "program": "our DFT code", "energy_above_hull_meV_per_atom": 119, "magnetic_order": "antiferromagnetic"}, "notes_on_the_results": {"notes": ["No conductivity was calculated, since the Boltzmann equation needs every phonon to be real.", "There are imaginary modes at 3 of the 6 wavevectors that were calculated. The lowest calculated mode is 14i cm⁻¹ at q = (1/2, 1/2, 0). It has 48% of its kinetic energy on Ag, 41% on Au and 11% on F. Au moves furthest. So in r²SCAN the crystal would distort at 0 K, but that functional can invent such a mode in a magnetic metal. In our test it gave a stable ferromagnet (hcp Co) a mode of about 250i cm⁻¹ in two codes, where PBEsol has a real one at 266 cm⁻¹. The interpolation between the waves goes down to 32i cm⁻¹, which may be its own error."]}, "run_times": {"this_property": ["Our DFT code, r²SCAN single point, 95 runs (spin-polarised): from 46 s (20 atoms, 240 k-points) to 8.1 min (20 atoms, 480 k-points) on 16 vCPUs, summing to 6.7 h.", "Our DFT code, r²SCAN single point, 53 runs (40 atoms, 240 k-points, spin-polarised): 3.4 to 8.3 min each on 32 vCPUs (Intel Xeon), summing to 4.8 h.", "phonopy, phonon spectrum and thermal properties from given force constants (10 atoms): 2 s on 4 vCPUs (AMD EPYC).", "phonopy, phonon density of states from given force constants (10 atoms): 2 s on 4 vCPUs (AMD EPYC).", "Together these used 259 vCPU-hours."]}}